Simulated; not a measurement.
{"formula": "Cr2C", "space_group": "Pnnm", "property": "electric field gradients and quadrupole couplings", "method": {"name": "r²SCAN", "program": "dft", "known_error": "In our tests on 74 crystals, none a known magnet or with a U, 83 quadrupole couplings lay typically 10% from the measured ones, but small ones can be far off, and in four salts with nearly degenerate d orbitals Fe's Mössbauer splittings were mostly 1.6 to 3 times too large."}, "notes": ["The gradients are for atoms at rest. Vzz is the tensor's principal value of largest size. A coupling is the size of eQVzz/h, for the isotope's tabulated quadrupole moment Q (Stone, IAEA, INDC(NDS)-0833, 2021).", "The gradients are those of the magnetic state, whose order, uneven filling of the orbitals or slight distortion can give a site a gradient or an asymmetry that the structure's symmetry forbids. Where it makes a site's atoms differ, the largest is given. An NQR line leaves out the hyperfine field of that order, which would split it.", "The remaining notes are on the crystal's structure and ground state.", "r²SCAN puts the magnetic metals Cr, Fe and Co too low in energy beside many of their compounds, so one that has been made can seem unstable, most of all where that element is among its competing phases.", "r²SCAN can give a metal moments that are too large, or that the real one lacks, and can choose the wrong order."], "caution": "Some of these results are doubtful; see the notes after them.", "structure": {"cell": {"a": 4.53, "b": 4.77, "c": 2.941}, "sites": [["Cr", "4g", 0.2453, 0.3545, 0], ["C", "2a", 0, 0, 0]], "relaxed_in": "r²SCAN", "starting_structure": "a calculated one from the Alexandria database"}, "values": {"sites": {"Cr": {"Vzz_1e21_V_per_m2": -2.24, "asymmetry": 0.8, "Vzz_axis": "at 48° to its shortest bond (to C)", "isotope": "53Cr", "quadrupole_coupling_size_MHz": 8.14, "highest_NQR_line_MHz": 4.49}, "C": {"Vzz_1e21_V_per_m2": 0.16, "asymmetry": 0.72}}}, "ground_state": {"method": "r²SCAN", "program": "dft", "energy_above_hull_meV_per_atom": 13, "magnetic_order": "antiferromagnetic"}, "notes_on_the_results": {"notes": ["By Löwdin's projections, Cr's d orbitals hold 5.00 electrons, and dxy + dx²−y² − (dxz + dyz)/2 − dz² is +0.12, with z along the axis of Vzz. These counts move charge from anions to cations, so they compare only between sites with like neighbours, and to about 0.03 electron. A positive imbalance makes Vzz more positive, but uneven p orbitals, which aren't counted, often outweigh it.", "At C, a coarser mesh of k-points may change the gradient by up to a quarter, or by 0.04 × 10²¹ V/m² where it is small.", "Where the asymmetry is near 1, Vzz's sign and axis say little.", "The remaining notes are on the crystal's structure and ground state.", "Another structure of this formula, one built by analogy with a form of V₂C, in space group Pbcn, lies 8 meV per atom below the crystal."]}, "run_times": {"this_property": ["r²SCAN single point with electric field gradients, 2 runs (6 atoms, spin-polarised): 57 s (2,880 k-points) and 66 s (6,240 k-points) on 16 vCPUs (AMD EPYC).", "r²SCAN single point (6 atoms, 1,344 k-points, spin-polarised): 1.8 min on 4 vCPUs (AMD EPYC).", "Together these used 40 vCPU-minutes."]}}